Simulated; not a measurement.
{"property": "core-level binding energies and their shifts (XPS)", "surface": "hydroxylated monoclinic ZrO₂(-111), with 4.5 bridging OH per nm²", "species": "Si(nPr)Cl3 (trichloro(propyl)silane), after a reaction on the surface. It is split into C3H7Cl2Si (bonded to the surface's O and Zr) and Cl (bonded to the surface's Zr). Within the adsorbate 1 Si–Cl bond opened. Within the slab 1 Zr–O bond opened.", "structure_from": "r²SCAN+rVV10 in our DFT code relaxed it, after a search with a learned potential. That search was for the whole adsorbate and met this product on the way, so other products may lie lower, and the barrier to it wasn't calculated. In that functional it lies at -2.50 eV from the clean slab and the free adsorbate.", "series": ["Core levels of the products of the adsorption of Si(nPr)Cl3 on hydroxylated crystalline oxides, changing the oxide"], "slab": "The slab was cut from the bulk crystal, with 3 trilayers, of which the lowest is held. Water was split on it, at places that were sought with the learned potential PET-MAD and ranked in r²SCAN+rVV10. Its back has the same ending, which is held too. Here its cell has 19 H, 78 O, 36 Zr, Si, 3 C and 3 Cl in all, on 1.33 nm², which makes 0.75 of the added species per nm². Every OH bridges two Zr, whereas half of those on the like face of HfO₂ are terminal, so the two differ in their sites as well as their cation.", "definition": "A binding energy is the energy that takes one electron out of that atom's core shell, with the other electrons relaxed and the nuclei held, as in the main line of an X-ray photoelectron spectrum (XPS). It counts from the clean face's vacuum level, with the substrate's own lines held where they are on the clean face, as spectra are aligned in practice. A measured spectrum counts from the sample's Fermi level, and so lies several eV lower, so it's the distances between the lines here, the substrate's included, that compare with one. A shift is this line less the other, so that a positive one is a higher binding energy. Its initial-state part is the change in the depth of the shell's Kohn–Sham level without a hole, and its final-state part is the rest, which is negative where the hole is better screened. Satellites, multiplets and vibrations are left out.", "method": "Plane-wave PAW DFT in VASP 6.6.1, in r²SCAN, HSE06 and PBEsol, all on that one structure, with a cutoff of 450 eV, real-space projectors, Gaussian smearing of 0.05 eV, the Γ point, and the Coulomb kernel cut off across the vacuum. The PAW files are H, O, Zr_sv, Si_GW, C and Cl_GW. Each energy is the difference of two self-consistent total energies, with and without the hole (ΔSCF). The hole is spherical and has no spin, and the rest of the core is frozen. The runs have no spin. The electron leaves the slab. Our own classical correction turns the thin slab, with a hole in every cell, into a thick solid with one hole. It treats the hole as a charge in a layered dielectric (after Komsa and Pasquarello, Phys. Rev. Lett. 110, 095505, 2013), whose permittivity is the slab's own answer to a field in r²SCAN. With a hole the bands' fillings are held, with few or no empty bands, so VASP's warnings of too few bands and of their order are expected. The energy is minimised until a step gains under 3 meV, or for at most 16 steps (twice, if those still gain over 30), in PBEsol from the ground state's orbitals, and then in each other functional from the last one's. That aims at the state which grows out of the ground state, though where the hole pulls an empty level down, electrons can drift into it. Charges are Bader's, from critic2, and count the hole's own. They're only a rough guide to a shift, since a hole makes its atom's basin swell, and the border between two atoms of one element moves easily. So a species' gain of Bader electrons overstates what the hole draws from the slab, most of all where its atom is bonded to the surface. A bond here is a distance within about 0.4 Å of the sum of two covalent radii. For H that is 0.3 Å, so a line's fragment may be named without an H that bridges to the surface.", "scale": "The calculation gives only differences, so each functional is made to match one measured line of each element, which no shift depends on: Si 2p3/2 at 107.1 eV in SiH4 gas (our estimate from the 107.3 eV that Ozaki et al., 2016 give for Si 2p, which we take for the doublet's centre); Cl 2p3/2 at 207.39 eV in HCl gas (as given by Beach, 1985); C 1s at 290.84 eV in CH4 gas (as given by Wang and Chong, 2025); Zr 3d5/2 at 178.8 eV from the Fermi level in zirconium (as given by the X-Ray Data Booklet), with HSE06 made to match r²SCAN on ZrCl4 gas instead; O 1s at 539.9 eV in H2O gas (as given by Ozaki et al., 2016). ", "known_errors": "Our lab check was on OH, water and small molecules on oxides, half of them on TiO₂. r²SCAN missed 14 measured shifts between two lines of one element in one sample by 0.30 eV on average, or 11% of their mean size (HSE06 by 0.31 eV and PBEsol by 0.29 eV), and by 1.1 at most, and had the right sign in 14 of the 14 of 0.2 eV or more. It missed 4 distances between lines of unlike elements by 0.34 eV on average, or 0.16% (HSE06 by 0.26 eV and PBEsol by 0.53 eV), and by 0.5 at most. That met our own marks. It had no case like this one, with such a species on this sort of substrate, so these values' errors may be larger. A transition metal's own line in a compound is less sure: r²SCAN missed 6 measured shifts of Ti, Cr, Fe and Co between gases by 0.45 eV on average, or 18% (HSE06 by 0.30 eV). The scale of Zr is set in a metallic crystal, and carries over to other materials less well. On such scales r²SCAN's binding energies of gases were off from measurements by -0.1 to +0.1 eV for Sn, -1.2 to -0.3 eV for Ti, -1.1 to -0.3 eV for Cr, +0.3 to +0.4 eV for Fe and +0.2 to +0.9 eV for Co (at most 0.3%), and no other element was tested. A distance between such a line and another element's has that error too, and shifts between like compounds should be surer. On the molecules by which we chose the PAW files, r²SCAN's shifts differed on average from those of all-electron PySCF, whose whole core relaxes, by 0.18 eV for Si (7%; 6 molecules; 0.11 eV in the final-state part alone), 0.09 eV for Cl (3%; 7 molecules; 0.03 eV in the final-state part alone), 0.05 eV for C (1%; 10 molecules; 0.03 eV in the final-state part alone), 0.05 eV for Zr (2%; 4 molecules; 0.05 eV in the final-state part alone) and 0.03 eV for O (2%; 8 molecules; 0.05 eV in the final-state part alone). In tests on a few insulators and semiconductors, a line moved by 0.03 eV on average and 0.16 at most with the holes twice as far apart, at the same coverage (21 holes, in PBEsol); by 0.03 eV on average and 0.10 at most with a thicker slab (9 holes, in PBEsol); by 0.01 eV on average and 0.08 at most with a finer k-mesh (15 holes, in PBEsol); by 0.03 eV on average and 0.13 at most with a cutoff of 600 eV and exact projectors (9 holes, in r²SCAN). Between our thin slabs of one compound, the distance of the substrate's own lines from each other varies by up to about 0.4 eV (0.7 in SrTiO₃). No shift of a surface species from a free molecule was checked against measurements, and such a one also has the error of the face's vacuum level. The lines are for this coverage, and include the field of the species in the other cells. In three PBEsol tests outside metals, a quarter of the coverage moved a line by 0.14 to 0.37 eV, or 14 to 27% of the species' change to the vacuum level. A line also depends on its structure: bonds 0.02 Å shorter moved one molecule's Hf 4f by 0.22 eV.", "substrate": {"about": "Its own lines are of a hole on one atom near the clean slab's middle, which is only 5 Å under its outermost atoms, moved by their initial-state shifts to the mean of that element's atoms there.", "binding_energy_eV": {"Zr 3d5/2": {"r²SCAN": 186.1, "HSE06": 186.12, "PBEsol": 185.78}, "O 1s": {"r²SCAN": 534.66, "HSE06": 534.63, "PBEsol": 534.83}}, "standard_deviation_of_those_atoms'_levels_in_r²SCAN_eV": {"Zr": 0.05, "O": 0.22}, "electronic_permittivity_in_the_slab's_middle_in_r²SCAN": 4.9, "change_of_the_vacuum_level_from_the_clean_face's_in_r²SCAN_eV": 0.48}, "lines": [{"line": "Si 2p3/2", "atom": "Si1", "which_is": "Si in C3H7Cl2Si, bonded to C and 2 Cl, and to 2 O of the surface", "atoms_like_it_with_itself": 1, "bond_lengths_ang": {"C": [1.89], "Cl": [2.2, 2.25], "surface O": [1.71, 1.74]}, "height_over_the_clean_face's_outermost_heavy_atom_ang": 1.0, "binding_energy_eV": {"r²SCAN": 107.27, "HSE06": 107.41, "PBEsol": 107.09}, "shifts": [{"from": "free Si(nPr)Cl3's Si bonded to C and 3 Cl", "eV": {"r²SCAN": -1.63, "HSE06": -1.57, "PBEsol": -1.67}, "initial-state_part_in_r²SCAN_eV": -0.44, "final-state_part_in_r²SCAN_eV": -1.19}], "in_r²SCAN": {"bader_charge_without_and_with_the_hole_e": [2.94, 2.36], "species'_gain_of_bader_electrons_with_the_hole": 0.42, "correction_for_the_hole's_images_already_included_eV": 2.67}}, {"line": "Cl 2p3/2", "atom": "Cl2", "which_is": "Cl in C3H7Cl2Si, bonded to Si, and to Zr of the surface", "atoms_like_it_with_itself": 1, "bond_lengths_ang": {"Si": [2.25], "surface Zr": [2.73]}, "height_over_the_clean_face's_outermost_heavy_atom_ang": 1.1, "binding_energy_eV": {"r²SCAN": 203.89, "HSE06": 203.9, "PBEsol": 203.89}, "shifts": [{"from": "free Si(nPr)Cl3's Cl bonded to Si", "eV": {"r²SCAN": -2.26, "HSE06": -2.25, "PBEsol": -2.24}, "initial-state_part_in_r²SCAN_eV": -0.71, "final-state_part_in_r²SCAN_eV": -1.55}], "in_r²SCAN": {"bader_charge_without_and_with_the_hole_e": [-0.74, -0.02], "species'_gain_of_bader_electrons_with_the_hole": 0.17, "correction_for_the_hole's_images_already_included_eV": 2.64}}, {"line": "Cl 2p3/2", "atom": "Cl3", "which_is": "Cl in C3H7Cl2Si, bonded to Si, and to Zr of the surface", "atoms_like_it_with_itself": 1, "bond_lengths_ang": {"Si": [2.2], "surface Zr": [2.74]}, "height_over_the_clean_face's_outermost_heavy_atom_ang": 1.4, "binding_energy_eV": {"r²SCAN": 204.36, "HSE06": 204.39, "PBEsol": 204.35}, "shifts": [{"from": "free Si(nPr)Cl3's Cl bonded to Si", "eV": {"r²SCAN": -1.78, "HSE06": -1.75, "PBEsol": -1.78}, "initial-state_part_in_r²SCAN_eV": -0.33, "final-state_part_in_r²SCAN_eV": -1.45}], "in_r²SCAN": {"bader_charge_without_and_with_the_hole_e": [-0.74, -0.01], "species'_gain_of_bader_electrons_with_the_hole": 0.18, "correction_for_the_hole's_images_already_included_eV": 2.67}}, {"line": "C 1s", "atom": "C4", "which_is": "C in C3H7Cl2Si, bonded to 2 H, C and Si", "atoms_like_it_with_itself": 1, "bond_lengths_ang": {"H": [1.09, 1.1], "C": [1.53], "Si": [1.89]}, "height_over_the_clean_face's_outermost_heavy_atom_ang": 2.8, "binding_energy_eV": {"r²SCAN": 288.52, "HSE06": 288.6, "PBEsol": 288.65}, "shifts": [{"from": "free Si(nPr)Cl3's C bonded to 2 H, C and Si", "eV": {"r²SCAN": -2.08, "HSE06": -2.07, "PBEsol": -2.05}, "initial-state_part_in_r²SCAN_eV": -1.01, "final-state_part_in_r²SCAN_eV": -1.07}], "in_r²SCAN": {"bader_charge_without_and_with_the_hole_e": [-0.65, -1.34], "species'_gain_of_bader_electrons_with_the_hole": 0.16, "correction_for_the_hole's_images_already_included_eV": 2.9}}, {"line": "Cl 2p3/2", "atom": "Cl5", "which_is": "Cl, bonded to Zr of the surface", "atoms_like_it_with_itself": 1, "bond_lengths_ang": {"surface Zr": [2.68]}, "hydrogen_bonds": ["accepted from O, 2.11 Å from the H"], "height_over_the_clean_face's_outermost_heavy_atom_ang": 1.4, "binding_energy_eV": {"r²SCAN": 202.31, "HSE06": 202.29, "PBEsol": 202.44}, "shifts": [{"from": "free Si(nPr)Cl3's Cl bonded to Si", "eV": {"r²SCAN": -3.84, "HSE06": -3.86, "PBEsol": -3.69}, "initial-state_part_in_r²SCAN_eV": -2.33, "final-state_part_in_r²SCAN_eV": -1.51}], "in_r²SCAN": {"bader_charge_without_and_with_the_hole_e": [-0.73, 0.03], "species'_gain_of_bader_electrons_with_the_hole": 0.2, "correction_for_the_hole's_images_already_included_eV": 2.64}}, {"line": "C 1s", "atom": "C6", "which_is": "C in C3H7Cl2Si, bonded to 2 H and 2 C", "atoms_like_it_with_itself": 1, "bond_lengths_ang": {"H": [1.09, 1.1], "C": [1.52, 1.53]}, "height_over_the_clean_face's_outermost_heavy_atom_ang": 3.1, "binding_energy_eV": {"r²SCAN": 289.14, "HSE06": 289.19, "PBEsol": 289.21}, "shifts": [{"from": "free Si(nPr)Cl3's C bonded to 2 H and 2 C", "eV": {"r²SCAN": -1.87, "HSE06": -1.85, "PBEsol": -1.85}, "initial-state_part_in_r²SCAN_eV": -0.83, "final-state_part_in_r²SCAN_eV": -1.04}], "in_r²SCAN": {"bader_charge_without_and_with_the_hole_e": [0.04, -1.07], "species'_gain_of_bader_electrons_with_the_hole": 0.12, "correction_for_the_hole's_images_already_included_eV": 2.97}}, {"line": "C 1s", "atom": "C7", "which_is": "C in C3H7Cl2Si, bonded to 3 H and C", "atoms_like_it_with_itself": 1, "bond_lengths_ang": {"H": [1.09, 1.09, 1.09], "C": [1.52]}, "height_over_the_clean_face's_outermost_heavy_atom_ang": 4.6, "binding_energy_eV": {"r²SCAN": 289.18, "HSE06": 289.21, "PBEsol": 289.23}, "shifts": [{"from": "free Si(nPr)Cl3's C bonded to 3 H and C", "eV": {"r²SCAN": -1.6, "HSE06": -1.59, "PBEsol": -1.58}, "initial-state_part_in_r²SCAN_eV": -0.78, "final-state_part_in_r²SCAN_eV": -0.82}], "in_r²SCAN": {"bader_charge_without_and_with_the_hole_e": [0.05, -1.08], "species'_gain_of_bader_electrons_with_the_hole": 0.12, "correction_for_the_hole's_images_already_included_eV": 3.18}}, {"line": "Zr 3d5/2", "atom": "Zr8", "which_is": "surface Zr bonded to 6 O, and to Cl of the species", "atoms_like_it_with_itself": 2, "bond_lengths_ang": {"O": [2.02, 2.05, 2.08, 2.12, 2.26, 2.43], "species Cl": [2.73]}, "height_over_the_clean_face's_outermost_heavy_atom_ang": -1.6, "binding_energy_eV": {"r²SCAN": 186.2, "HSE06": 186.23, "PBEsol": 185.87}, "shifts": [{"from": "the substrate's own line", "eV": {"r²SCAN": 0.09, "HSE06": 0.11, "PBEsol": 0.09}, "initial-state_part_in_r²SCAN_eV": 0.05, "final-state_part_in_r²SCAN_eV": 0.04}], "in_r²SCAN": {"bader_charge_without_and_with_the_hole_e": [2.62, 2.67], "range_of_the_like_atoms'_initial-state_shifts_from_this_one_eV": [0.0, 0.33], "correction_for_the_hole's_images_already_included_eV": 2.34}}, {"line": "O 1s", "atom": "O9", "which_is": "surface O bonded to 3 Zr, and to Si of the species", "atoms_like_it_with_itself": 1, "bond_lengths_ang": {"Zr": [2.34, 2.37, 2.43], "species Si": [1.74]}, "height_over_the_clean_face's_outermost_heavy_atom_ang": -0.7, "binding_energy_eV": {"r²SCAN": 535.59, "HSE06": 535.63, "PBEsol": 535.69}, "shifts": [{"from": "the substrate's own line", "eV": {"r²SCAN": 0.93, "HSE06": 1.0, "PBEsol": 0.86}, "initial-state_part_in_r²SCAN_eV": 0.59, "final-state_part_in_r²SCAN_eV": 0.34}], "in_r²SCAN": {"bader_charge_without_and_with_the_hole_e": [-1.5, -0.91], "correction_for_the_hole's_images_already_included_eV": 2.46}}, {"line": "Zr 3d5/2", "atom": "Zr10", "which_is": "surface Zr bonded to 7 O, and to Cl of the species", "atoms_like_it_with_itself": 1, "bond_lengths_ang": {"O": "2.16 to 2.38", "species Cl": [2.68]}, "height_over_the_clean_face's_outermost_heavy_atom_ang": -1.1, "binding_energy_eV": {"r²SCAN": 186.43, "HSE06": 186.44, "PBEsol": 186.09}, "shifts": [{"from": "the substrate's own line", "eV": {"r²SCAN": 0.32, "HSE06": 0.32, "PBEsol": 0.3}, "initial-state_part_in_r²SCAN_eV": 0.33, "final-state_part_in_r²SCAN_eV": -0.01}], "in_r²SCAN": {"bader_charge_without_and_with_the_hole_e": [2.69, 2.71], "correction_for_the_hole's_images_already_included_eV": 2.38}}, {"line": "O 1s", "atom": "O11", "which_is": "surface O bonded to H and Zr, and to Si of the species", "atoms_like_it_with_itself": 1, "bond_lengths_ang": {"H": [0.99], "Zr": [2.21], "species Si": [1.71]}, "hydrogen_bonds": ["donated to Cl, 2.11 Å from the H"], "height_over_the_clean_face's_outermost_heavy_atom_ang": 0.4, "binding_energy_eV": {"r²SCAN": 537.14, "HSE06": 537.13, "PBEsol": 537.11}, "shifts": [{"from": "the substrate's own line", "eV": {"r²SCAN": 2.48, "HSE06": 2.5, "PBEsol": 2.28}, "initial-state_part_in_r²SCAN_eV": 1.38, "final-state_part_in_r²SCAN_eV": 1.1}], "in_r²SCAN": {"bader_charge_without_and_with_the_hole_e": [-1.47, -0.9], "correction_for_the_hole's_images_already_included_eV": 2.58}}], "agreement_of_the_functionals": {"shifts_whose_sign_they_agree_on": 10, "shifts_whose_sign_they_disagree_on": 0, "other_shifts_within_0.1_eV_of_zero_in_one_or_more": 1, "their_mean_span": "0.07 eV, or 4% of the shifts' mean size"}, "clean_face's_top_atoms'_binding_energies_in_r²SCAN_eV": ["O bonded to H and 2 Zr, 0.0 Å deep: 535.68", "O bonded to H and 2 Zr, 0.3 Å deep: 536.22", "Zr bonded to 7 O, 1.2 Å deep: 186.55", "O bonded to 3 Zr, 1.2 Å deep: 534.07", "Zr bonded to 6 O, 1.7 Å deep: 185.88", "O bonded to 4 Zr, 2.6 Å deep: 534.58", "Zr bonded to 7 O, 2.0 Å deep: 186.24", "O bonded to 3 Zr, 1.8 Å deep: 534.34", "O bonded to 3 Zr, 2.8 Å deep: 534.17"], "structure": {"about": "In Å, with z along the outward normal. The atoms with lines are numbered, and the rest of the species and the slab's nearest atoms follow.", "cell_ang": [[11.97, 0.0, 0.0], [-4.981, 11.115, 0.0], [0.0, 0.0, 26.0]], "atoms": ["Si1 0.00 0.00 0.00", "Cl2 1.48 -1.69 0.11", "Cl3 0.82 2.00 0.38", "C4 -0.45 -0.27 1.81", "Cl5 -4.37 -0.86 0.42", "C6 -1.10 -1.61 2.16", "C7 -1.62 -1.64 3.59", "Zr8 1.06 -2.04 -2.57", "O9 0.44 0.13 -1.67", "Zr10 -4.92 -1.70 -2.06", "O11 -1.61 0.03 -0.58", "H -2.39 -0.88 3.75", "H -0.81 -1.45 4.30", "H -2.06 -2.61 3.83", "H -0.38 -2.42 2.01", "H -1.95 -1.81 1.49", "H 0.45 -0.13 2.42", "H -1.14 0.55 2.07", "H -2.44 -0.16 -0.07", "O 1.00 -2.39 -4.56", "O 2.98 -1.36 -2.84", "O -0.23 -3.53 -1.93", "O 2.25 -3.77 -2.27", "O -3.52 -0.12 -2.55", "O -5.71 -3.73 -2.18", "Zr -1.60 0.47 -2.75", "O -5.94 0.26 -1.90", "O -3.09 -2.74 -1.34", "O -3.77 -2.51 -3.80", "O -6.53 -1.60 -3.60", "H -2.85 -2.46 -0.46", "O -0.99 -1.46 -3.31", "Zr 1.57 2.13 -2.25", "O -7.01 -2.11 -1.02", "O -0.25 2.02 -3.48", "O 3.22 1.02 -1.33", "H -7.46 -1.43 -0.51", "H 3.62 1.28 -0.50", "O 0.43 3.93 -1.93", "O -2.62 2.30 -2.54", "O 2.52 1.26 -3.80", "Zr -7.77 -3.16 -2.72"]}, "run_times": ["the ground state of a slab in VASP, in PBEsol and then r²SCAN and then HSE06, with its answer to a field (140 atoms): 2,972 s on 16 vCPUs (Intel Xeon).", "a core hole of a slab in VASP, in PBEsol and then r²SCAN and then HSE06, 11 runs (140 atoms): 1,708 to 3,525 s each on 16 vCPUs (AMD EPYC, Intel Xeon)."]}